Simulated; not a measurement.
{"formula": "Mn5Rh6Al", "space_group": "Immm", "property": "Bader charges", "method": {"name": "r²SCAN, with Bader's analysis of the density", "program": "our DFT code", "known_error": "In our tests on over 100 crystals, our DFT code's and VASP's mean charges of an element differed by 0.01 e in the median, and by about 0.3 e at most, in perchlorates, where our DFT code's match a calculation with all the electrons."}, "notes": ["Sites are numbered by element in the order of the structure's list, and are given only where an element's atoms differ by 0.05 e or more.", "A range is over the atoms of one site, which the magnetic order or its distortion makes unlike.", "A Bader charge is not an oxidation state: in a salt it's usually smaller, and in an alloy it also counts how the atoms share the space.", "Our own script averages the atoms' charges, and gives any maximum of the density on a bond between two like atoms of a non-metal or metalloid to those atoms.", "Electrons between the atoms, as in an electride, count as an atom's unless the density has a maximum there.", "The remaining notes are on the crystal's structure and ground state.", "A non-collinear magnetic order, of which none was calculated, may be lower.", "r²SCAN can give a metal moments that are too large, or that the real one lacks, and can choose the wrong order.", "r²SCAN's large moments on Mn made several metals' volumes over 5% too large in our tests."], "caution": "The crystal's structure or ground state is in some doubt; see the notes after the results.", "structure": {"cell": {"a": 4.317, "b": 5.953, "c": 12.946}, "sites": [["Mn", "2a", 0, 0, 0], ["Mn", "4i", 0, 0, 0.331], ["Mn", "4j", 0.5, 0, 0.1661], ["Rh", "4h", 0, 0.242, 0.5], ["Rh", "8l", 0, 0.2536, 0.1644], ["Al", "2d", 0.5, 0, 0.5]], "relaxed_in": "r²SCAN", "starting_structure": "a calculated one from the Alexandria database"}, "values": {"mean_charges_e": {"Mn": 0.83, "Rh": -1.01, "Al": 1.95}, "charges_of_unlike_sites_e": {"Rh1": -1.08, "Rh2": {"from": -1.01, "to": -0.95}}, "mean_basin_volumes_Å3": {"Mn": 10.4, "Rh": 18.1, "Al": 5.7}}, "ground_state": {"method": "r²SCAN", "program": "our DFT code", "energy_above_hull_meV_per_atom": 1, "magnetic_order": "antiferromagnetic"}, "notes_on_the_results": {"notes": ["The remaining notes are on the crystal's structure and ground state.", "In its magnetic order, a distortion strains the crystal by up to 0.3%, which is averaged out in the structure that is given."]}, "run_times": {"this_property": ["Our DFT code, r²SCAN single point with Bader charges (24 atoms, 288 k-points, spin-polarised): 2.1 min on 16 vCPUs (Intel Xeon)."]}}